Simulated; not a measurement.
{"formula": "Cu6Au5Zn", "space_group": "Immm", "property": "Mössbauer parameters", "of": {"nucleus": "197Au"}, "method": {"name": "r²SCAN", "program": "dft", "known_error": "Those of linear gold(I) were 11 to 38% too small, and those of square-planar gold(III) up to 1.9 mm/s off, most of all where the measured one is near zero."}, "notes": ["Spin–orbit coupling is left out, which can move the gradients at and beside Au. In our tests it moved some heavy elements' by next to nothing, and Bi's in Bi₂Se₃ by over half."], "caution": "Some of these results are doubtful; see the notes after them.", "structure": {"cell": {"a": 3.96, "b": 7.229, "c": 11.945}, "sites": [["Cu", "4g", 0, 0.2485, 0], ["Cu", "8l", 0, 0.2495, 0.335], ["Au", "2b", 0, 0.5, 0.5], ["Au", "4i", 0, 0, 0.1698], ["Au", "4j", 0.5, 0, 0.342], ["Zn", "2c", 0.5, 0.5, 0]], "relaxed_in": "r²SCAN", "starting_structure": "a calculated one from the Alexandria database"}, "values": {"sites": {"Au1": {"isomer_shift_mm_per_s": null, "quadrupole_splitting_mm_per_s": 0.54, "Vzz_1e21_V_per_m2": 4.86, "asymmetry": 0.57, "Vzz_axis": "along b"}, "Au2": {"isomer_shift_mm_per_s": null, "quadrupole_splitting_mm_per_s": 0.54, "Vzz_1e21_V_per_m2": 4.93, "asymmetry": 0.45, "Vzz_axis": "along b"}, "Au3": {"isomer_shift_mm_per_s": null, "quadrupole_splitting_mm_per_s": 0.18}}}, "ground_state": {"method": "r²SCAN", "program": "dft", "energy_above_hull_meV_per_atom": 15, "magnetic_order": "none"}, "notes_on_the_results": {"notes": ["The parameters are for atoms at rest. Velocities are for the γ ray of 77.3 keV. The splitting has the sign of eQVzz, for the ground level's tabulated quadrupole moment Q of +547 mb (Stone, IAEA, INDC(NDS)-0833, 2021). A site's number counts its element's sites in the structure's order.", "At Au1 the isomer shift comes out as +1.75 mm/s.", "At Au1, a coarser mesh of k-points changes the quadrupole splitting by 0.04 mm/s.", "At Au2 the isomer shift comes out as +1.58 mm/s.", "At Au2, a coarser mesh of k-points changes the quadrupole splitting by 0.04 mm/s.", "At Au3 the isomer shift comes out as +2.17 mm/s.", "At Au3, a coarser mesh of k-points changes the quadrupole splitting by 0.06 mm/s.", "So its gradient, in 10²¹ V/m², isn't given as a value: Vzz = +1.51 along b and η = 0.88.", "By Löwdin's projections in the DFT code, Au1's d orbitals hold 9.76 electrons, and dxy + dx²−y² − (dxz + dyz)/2 − dz² is −0.01, with z along the axis of Vzz; Au2's d orbitals hold 9.76 electrons, and dxy + dx²−y² − (dxz + dyz)/2 − dz² is −0.01, with z along the axis of Vzz; Au3's d orbitals hold 9.76 electrons, and dxy + dx²−y² − (dxz + dyz)/2 − dz² is −0.01, with z along the axis of Vzz. These counts move charge from anions to cations, so they compare only between sites with like neighbours, and to about 0.03 electron. A positive imbalance makes Vzz more positive, but uneven p orbitals, which aren't counted, often outweigh it.", "The isomer shift is against a source in Pt, from the density at the nucleus by a straight line that is fitted to the measured shifts of 12 sites. It misses those by nearly a fifth of their range, so the shift isn't given as a value."]}, "run_times": {"this_property": ["r²SCAN single point with electric field gradients (12 atoms, 1,080 k-points): 2.1 min on 4 vCPUs (Intel Xeon).", "r²SCAN single point with electric field gradients on a coarser k-mesh as a check (12 atoms, 540 k-points): 71 s on 4 vCPUs (Intel Xeon).", "r²SCAN single point (12 atoms, 540 k-points): 16 s on 16 vCPUs (AMD EPYC).", "Together these used 17 vCPU-minutes."]}}